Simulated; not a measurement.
{"formula": "ZnWO4", "space_group": "P2/c", "property": "point defect", "of": {"defect": "Cr on Zn's site"}, "method": {"name": "DD-RSH-CAM supercell at one k-point, with the atoms held where r²SCAN left them after a search in PBEsol, and corrected for its size", "program": "VASP 6.6.1, with our DFT code for the band gap and the permittivities, and pydefect 0.10.1 for the correction", "known_error": "Only four levels of V to Ni in semiconductors were checked, which were 0.5 eV from measured ones on average and up to 1.2."}, "notes": ["Charges from +4 to −2 were calculated, in a supercell of 96 atoms whose images lie 11.0 Å apart. There, at one mean-value k-point, away from Γ, VASP relaxed 38 defect structures with PBEsol, and then, with r²SCAN, the best at each charge that the defect held. A relaxation stops, often at its first step in the second functional, once it is predicted to gain under 4 meV more in the first or 8 meV in the second, and that gain is counted. One that runs out of steps may have up to 50 meV left. The size correction (after Kumagai and Oba) uses a static permittivity of 14 to 22 by axis.", "The remaining notes are on the crystal's structure and ground state.", "In a wide-gap oxide of Ti, V, Nb, Ta, Mo or W, the gap in r²SCAN is typically 0 to 15% below the measured edge of absorption, by our tests."], "caution": "Some of these results are doubtful; see the notes after them.", "structure": {"cell": {"a": 4.675, "b": 5.725, "c": 4.912, "beta": 90.56}, "sites": [["Zn", "2e", 0, 0.1795, 0.25], ["W", "2f", 0.5, 0.683, 0.25], ["O", "4g", 0.2438, 0.124, 0.5969], ["O", "4g", 0.2832, 0.394, 0.0635]], "relaxed_in": "r²SCAN", "starting_structure": "a measured one from the Crystallography Open Database"}, "values": {"stable_charges": null, "transition_levels": null}, "ground_state": {"method": "r²SCAN", "program": "our DFT code", "energy_above_hull_meV_per_atom": 0, "magnetic_order": "none"}, "notes_on_the_results": {"notes": ["VASP then ran DD-RSH-CAM on six of the defect's structures and on the perfect cell, with the atoms held. Those are the states that were stable in r²SCAN or might become so, and the hybrid hasn't tested any other charge. The valence-band top is the perfect cell's highest level, moved by r²SCAN's step from its k-point to the true top, and the gap of 5.5 eV is DD-RSH-CAM's by our DFT code. These values leave out spin–orbit coupling, which hardly changes the ground state's gap. DD-RSH-CAM's share of exact exchange falls from 100% at short range to 20% at long range, which is the inverse of the crystal's electronic permittivity, and is half way between at 0.3 Å. Where a band edge is made of d levels whose shell isn't full, DD-RSH-CAM's gap can be far too wide: by 1 to 3 eV in the monoxides from MnO to NiO (Liu et al., 2020, J. Phys.: Condens. Matter 32, 015502). In our tests it is 0.7 eV too wide in TiO₂, whose shell is empty, and in LiCoO₂, whose cobalt has no moment, it is 6.5 eV where HSE06 gives 4.2.", "Its levels in DD-RSH-CAM aren't settled, since at a charge of −1 a carrier has a wide orbital, which in so small a cell gains up to 0.4 eV too much by exchange with itself.", "Counting from the valence-band top, the study from r²SCAN's energies, in HSE06's gap of 4.4 eV, has (+4/+3) at 0.48 eV; (+3/+2) at 0.86 eV; (+2/+1) at 1.26 eV; (+1/0) at 3.73 eV; (0/−1) at 4.08 eV. That puts (+4/+3) 3.90 eV, (+3/+2) 3.53 eV, (+2/+1) 3.13 eV, (+1/0) 0.66 eV and (0/−1) 0.31 eV below HSE06's conduction-band bottom. Not all of that study's levels are settled.", "These further numbers aren't settled. By DD-RSH-CAM's own states, at +4, +3, +2, +1, 0 and −1, (+3/+2) lies 0.07 eV above the valence-band top, (+2/+1) lies 0.74 eV above the valence-band top, (+1/0) lies 0.87 eV below the conduction-band bottom and (0/−1) lies 0.44 eV below the conduction-band bottom. The energy of so spread an electron depends on the cell. At its one k-point, the perfect crystal's lowest empty level lies 0.00 eV above the conduction-band bottom, and the electron gains up to 0.36 eV by exchange with itself.", "The remaining notes are on the crystal's structure and ground state.", "Learned potentials relaxed some other structures of this formula and put them higher, and DFT didn't calculate them, so one may still be lower."]}, "run_times": {"this_property": ["Our DFT code, r²SCAN DFPT permittivity and Born charges with their ground state (12 atoms, 72 k-points, further k-points of its own for the field's response): 13 s on 4 vCPUs (Intel Xeon 6975P-C).", "Our DFT code, RPA@r²SCAN dielectric matrix at one q-point with its ground state (12 atoms, 4 k-points, 1,180 empty bands, 150 eV screening cutoff): 11 s on 16 vCPUs (AMD EPYC).", "Our DFT code, DD-RSH-CAM single point (12 atoms, 48 k-points): 24 s on 16 vCPUs (AMD EPYC).", "Our DFT code, DD-RSH-CAM's screened stand-in single point with band energies (12 atoms, 48 k-points, bands at 5 k-points): 52 s on 16 vCPUs (AMD EPYC).", "Our DFT code, r²SCAN single point (12 atoms, 72 k-points): 9 s on 4 vCPUs (Intel Xeon Platinum 8259CL).", "Our DFT code, HSE06 single point with band energies (12 atoms, 48 k-points, bands at 5 k-points): 36 s on 16 vCPUs (AMD EPYC).", "Our DFT code, r²SCAN single point with band energies (12 atoms, 160 k-points, bands at 4 k-points): 10 s on 4 vCPUs (Intel Xeon 6975P-C).", "Our DFT code, r²SCAN DFPT Γ-point phonons, permittivity and Born charges with their ground state (12 atoms, 72 k-points, further k-points of its own for the field's response): 55 s on 4 vCPUs (Intel Xeon 6975P-C).", "pydefect, finite-size charge corrections, 39 runs: 2 to 3 s each on 4 vCPUs, summing to 91 s.", "Its runs, timed or not, include those on the perfect crystal, and the semilocal search for the defect's structures."]}}